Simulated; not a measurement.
{"formula": "Cr2Co9Ni", "space_group": "P4/mmm", "property": "magnetic ground state among collinear orders", "method": {"name": "r²SCAN", "program": "dft", "known_error": "On metals of V to Ni other than oxides and halides in our tests, it told rightly whether a magnet has a net moment or is an antiferromagnet in 82 of 96, made strong magnets' net moments 14% too large on average, and gave moments to 13 of 22 that have no magnetic order. Its competing phases and elements may have used any of our builds. Put on one zero, their energies agreed within 0.13 meV per atom in nine of ten, but about one magnetic run in fifty ended in another state."}, "notes": ["The moments are spins alone, and a site's is that within a sphere whose radius is about 0.4 of its atom's shortest bond.", "A label such as Co1 counts that element's sites, in the structure's order.", "Moments that are too large can reverse the polarisation's sign, as they do in iron.", "r²SCAN puts the magnetic metals Cr, Fe and Co too low in energy beside many of their compounds, so one that has been made can seem unstable, most of all where that element is among its competing phases.", "In our tests r²SCAN made most magnetic metals' net moments too large, a few by over half. A weak moment can be several times too large, and even a large one may not be real."], "caution": "Some of these results are doubtful; see the notes after them.", "structure": {"cell": {"a": 3.529, "c": 10.591}, "sites": [["Cr", "2g", 0, 0, 0.3319], ["Co", "1c", 0.5, 0.5, 0], ["Co", "2e", 0, 0.5, 0.5], ["Co", "2h", 0.5, 0.5, 0.3314], ["Co", "4i", 0, 0.5, 0.1621], ["Ni", "1a", 0, 0, 0]], "relaxed_in": "r²SCAN", "starting_structure": "a calculated one from the Alexandria database"}, "values": {"magnetic_order": "ferrimagnetic", "kind_of_order_is_decided_in_this_method": true, "net_moment_μB_per_formula_unit": 8.28, "magnetisation_T": 0.73, "site_moments_μB": {"Cr": -2.88, "Co1": 1.92, "Co2": 1.43, "Co3": 1.45, "Co4": 1.78, "Ni": 0.82}, "spin_polarisation_at_fermi_level_percent": -81, "list_of_orders": [{"order": "the ground state's order (spins opposed in none of the Co1–Co4 pairs at 2.46 Å, all of the Co3–Cr pairs at 2.50 Å, none of the Co2–Co2 pairs at 2.50 Å, all of the Co2–Cr pairs at 2.51 Å, none of the Co2–Co3 pairs at 2.51 Å and none of the Co3–Co4 pairs at 2.52 Å)", "energy_meV_per_magnetic_atom": 0}, {"order": "spins opposed in none of the Co1–Co4 pairs at 2.46 Å, half of the Co3–Cr pairs at 2.50 Å, none of the Co2–Co2 pairs at 2.50 Å, half of the Co2–Cr pairs at 2.51 Å, none of the Co2–Co3 pairs at 2.51 Å and none of the Co3–Co4 pairs at 2.52 Å (0.8 to 2.9 μB on Cr)", "energy_meV_per_magnetic_atom": 58}, {"order": "spins opposed in none of the Co1–Co4 pairs at 2.46 Å, all of the Co3–Cr pairs at 2.50 Å, all of the Co2–Co2 pairs at 2.50 Å, half of the Co2–Cr pairs at 2.51 Å, half of the Co2–Co3 pairs at 2.51 Å and none of the Co3–Co4 pairs at 2.52 Å", "energy_meV_per_magnetic_atom": 65}, {"order": "spins opposed in all of the Co1–Co4 pairs at 2.46 Å, none of the Co3–Cr pairs at 2.50 Å, none of the Co2–Co2 pairs at 2.50 Å, none of the Co2–Cr pairs at 2.51 Å, none of the Co2–Co3 pairs at 2.51 Å and all of the Co3–Co4 pairs at 2.52 Å (2.2 μB on Cr)", "energy_meV_per_magnetic_atom": 163}]}, "ground_state": {"method": "r²SCAN", "program": "dft", "energy_above_hull_meV_per_atom": 122}, "notes_on_the_results": {"notes": ["By their coarse meshes of k-points, the list's energies can be several meV off.", "The polarisation is averaged over about 0.1 eV, and is negative since it favours the minority spin.", "Spins are parallel out to 2.46 Å, and opposed in all of the Co3–Cr pairs at 2.50 Å and in none of the Co4–Co4 pairs at 2.50 Å.", "This is the lowest state found from 85 collinear starts. The list's distances and energies, per Cr or Co or Ni atom, are from rougher runs with fewer k-points, on the structure relaxed from parallel spins. Some spins of a parallel start turned over by themselves, so there is no relaxed parallel state to compare with. The list leaves out further states, from +65 up."]}}